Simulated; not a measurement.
{"material": "amorphous Hf₀.₆Ga₀.₄O₁.₈ on monolayer WS₂", "family": "amorphous insulators on monolayer channels", "design": {"channel": "WS2", "host": "Hf", "guest": "Ga", "share": 0.4, "nitrogen": 0}, "what": "one cell of amorphous Hf₀.₆Ga₀.₄O₁.₈", "formula": "Ga16Hf24O72", "method": "Quenched from the melt with the learned potential PET-MAD, which also gave the vibrations, and relaxed with its cell in r²SCAN (our DFT code). The gap with vibrations is from one snapshot, so its difference from the gap at rest is noisy. A gap is at Γ. It passes over one filled level for every 20 anions, and up to as many empty ones that are spread over fewer than ten atoms. The optical permittivity is from r²SCAN in VASP.", "check_against_measurements": {"summary": "This method failed its check, against 20 barriers for holes by photoemission on MoS₂ and WS₂ of one or more layers. A change of insulator was 1.31 eV off (root mean square), where 0.5 was allowed and predicting no change gives 1.28. The values were 1.0 eV off, and the worst, one each of TiO₂ and ZnO, 2.5 eV. Three changes of channel on silica were 0.95 eV off, against 0.57. Six conduction edges by internal photoemission were from 0.4 eV too low to 1.4 eV too high. These figures are from before hydrogen was tethered to the anions in the melt. The channel's gap, which the barrier for electrons subtracts, is unchecked, as are the density, the permittivity and the bonds.", "properties": {}}, "caveats": ["By our own rule, a cell is partly crystallised if its cations' strongest Bragg peak is over half a perfect crystal's. Glassy ones have 0.15 to 0.4 of it, and some lie between.", "The hybrid's gaps of these glasses can miss those of real films by about 2 eV either way. Silica's is 9.9 eV against a measured 8.9 (Afanas'ev and Stesmans, 2000)."], "quench_ps": 14.7, "partly_crystallised": false, "density_g_cm3": 7.874, "optical_permittivity_zz": 3.987, "gap_ev": {"r2scan": 3.906, "hse06": 5.007, "dielectric_dependent_pbe0": 5.759, "dielectric_dependent_pbe0_with_vibrations": 5.576}, "cations": {"Ga": {"anions_around": 4.625, "median_bond_angstrom": 1.901}, "Hf": {"anions_around": 6.417, "median_bond_angstrom": 2.101}}, "largest_force_left_ev_angstrom": 0.037, "structure_from_learned_potential": {"lattice_angstrom": [[11.164, 0.0, 0.0], [0.0, 11.164, 0.0], [0.0, 0.0, 11.164]], "sites_fractional": [["O", 0.8739, 0.9515, 0.7826], ["O", 0.7136, 0.5205, 0.4935], ["O", 0.3555, 0.1722, 0.003], ["Hf", 0.3528, 0.8341, 0.0923], ["O", 0.3682, 0.667, 0.1789], ["Hf", 0.1726, 0.1479, 0.0752], ["Hf", 0.4838, 0.5047, 0.761], ["O", 0.9786, 0.6093, 0.1407], ["Hf", 0.5105, 0.7693, 0.6461], ["O", 0.1148, 0.7612, 0.2284], ["O", 0.837, 0.5619, 0.9225], ["O", 0.7362, 0.7879, 0.9271], ["O", 0.45, 0.6224, 0.5315], ["O", 0.1179, 0.1199, 0.2576], ["O", 0.1351, 0.4413, 0.4664], ["Hf", 0.1457, 0.3022, 0.3273], ["Ga", 0.0552, 0.3293, 0.5772], ["Hf", 0.8142, 0.3908, 0.2848], ["O", 0.4568, 0.0977, 0.2308], ["Hf", 0.1453, 0.9352, 0.2818], ["O", 0.4499, 0.8545, 0.494], ["Ga", 0.7659, 0.3802, 0.5824], ["Ga", 0.9539, 0.8135, 0.8216], ["Hf", 0.3908, 0.7183, 0.3693], ["O", 0.36, 0.8715, 0.2739], ["O", 0.0963, 0.3719, 0.727], ["O", 0.5563, 0.043, 0.9495], ["O", 0.1682, 0.4781, 0.2369], ["Ga", 0.9429, 0.1215, 0.2425], ["O", 0.8153, 0.0399, 0.5014], ["O", 0.8672, 0.4874, 0.6687], ["O", 0.3462, 0.9167, 0.9257], ["Ga", 0.287, 0.5243, 0.5271], ["O", 0.3533, 0.132, 0.5184], ["O", 0.5948, 0.2336, 0.1056], ["O", 0.5626, 0.6764, 0.3251], ["Hf", 0.8343, 0.6859, 0.0624], ["O", 0.6204, 0.36, 0.6662], ["Ga", 0.7112, 0.1454, 0.4182], ["O", 0.7708, 0.1097, 0.2622], ["O", 0.516, 0.1509, 0.7252], ["Ga", 0.7195, 0.6475, 0.8327], ["O", 0.2341, 0.7207, 0.995], ["O", 0.4891, 0.3454, 0.8705], ["O", 0.0572, 0.1152, 0.6902], ["Hf", 0.7877, 0.9034, 0.3543], ["Hf", 0.1943, 0.0532, 0.5757], ["Ga", 0.6136, 0.7388, 0.1846], ["Ga", 0.1253, 0.7445, 0.5579], ["O", 0.6384, 0.6447, 0.686], ["O", 0.5676, 0.1165, 0.4817], ["O", 0.4075, 0.6831, 0.7643], ["Hf", 0.9547, 0.4547, 0.824], ["O", 0.2874, 0.2146, 0.7792], ["Hf", 0.4627, 0.2555, 0.5776], ["Hf", 0.6242, 0.4266, 0.0488], ["O", 0.9052, 0.5246, 0.3425], ["O", 0.8073, 0.3557, 0.1084], ["O", 0.5965, 0.5444, 0.895], ["O", 0.6414, 0.443, 0.2476], ["O", 0.8657, 0.7106, 0.7299], ["O", 0.1678, 0.3017, 0.9683], ["O", 0.1994, 0.6225, 0.644], ["O", 0.5358, 0.8597, 0.1018], ["Hf", 0.6988, 0.9592, 0.8654], ["Ga", 0.3301, 0.5049, 0.1962], ["O", 0.7755, 0.7951, 0.204], ["O", 0.1182, 0.8034, 0.7904], ["O", 0.3244, 0.4926, 0.8588], ["O", 0.619, 0.9524, 0.3109], ["O", 0.1332, 0.0673, 0.9119], ["Hf", 0.6147, 0.0489, 0.1379], ["O", 0.5848, 0.898, 0.7425], ["Ga", 0.1149, 0.2202, 0.8194], ["O", 0.9593, 0.9588, 0.2989], ["Hf", 0.5604, 0.4988, 0.3975], ["O", 0.9816, 0.16, 0.084], ["O", 0.2165, 0.6811, 0.4241], ["Hf", 0.8327, 0.2155, 0.9918], ["O", 0.7497, 0.1346, 0.7878], ["O", 0.2146, 0.9634, 0.1176], ["O", 0.7512, 0.3021, 0.4299], ["O", 0.9903, 0.676, 0.488], ["Hf", 0.8802, 0.0933, 0.6631], ["O", 0.2936, 0.9874, 0.7152], ["O", 0.4356, 0.4139, 0.1056], ["Ga", 0.1993, 0.9336, 0.8442], ["O", 0.9489, 0.276, 0.8705], ["Hf", 0.8276, 0.6496, 0.5641], ["O", 0.076, 0.5681, 0.883], ["O", 0.7577, 0.7884, 0.481], ["O", 0.095, 0.9018, 0.5616], ["O", 0.9684, 0.7959, 0.9876], ["O", 0.3724, 0.518, 0.3591], ["Hf", 0.4393, 0.0131, 0.395], ["Ga", 0.6229, 0.255, 0.8013], ["Hf", 0.0629, 0.603, 0.3204], ["Ga", 0.0886, 0.7107, 0.0662], ["O", 0.715, 0.3335, 0.9127], ["Ga", 0.3213, 0.329, 0.9015], ["O", 0.3751, 0.4145, 0.6244], ["O", 0.896, 0.2681, 0.6038], ["O", 0.2474, 0.9851, 0.4141], ["O", 0.9682, 0.2842, 0.3001], ["O", 0.2718, 0.2659, 0.2046], ["Hf", 0.4054, 0.0764, 0.8464], ["Ga", 0.4286, 0.2422, 0.1437], ["O", 0.7654, 0.0472, 0.0255], ["O", 0.5055, 0.3376, 0.4307], ["Hf", 0.227, 0.6387, 0.8249], ["O", 0.6731, 0.6081, 0.0981], ["O", 0.1313, 0.2117, 0.4871]]}, "structure_after_r2scan": {"lattice_angstrom": [[11.257, -0.028, 0.05], [-0.028, 11.077, -0.08], [0.05, -0.08, 11.081]], "sites_fractional": [["O", 0.8763, 0.9514, 0.7809], ["O", 0.7088, 0.5183, 0.495], ["O", 0.3574, 0.1715, 0.0039], ["Hf", 0.3506, 0.8311, 0.0914], ["O", 0.3609, 0.6644, 0.1766], ["Hf", 0.1728, 0.1431, 0.0766], ["Hf", 0.4857, 0.5065, 0.7687], ["O", 0.9686, 0.6082, 0.1448], ["Hf", 0.5017, 0.7695, 0.6497], ["O", 0.114, 0.7603, 0.216], ["O", 0.8353, 0.565, 0.917], ["O", 0.7355, 0.7903, 0.9243], ["O", 0.4449, 0.6242, 0.5298], ["O", 0.1138, 0.1194, 0.2595], ["O", 0.1376, 0.4437, 0.4683], ["Hf", 0.1431, 0.3042, 0.3276], ["Ga", 0.0562, 0.3333, 0.58], ["Hf", 0.816, 0.3996, 0.2888], ["O", 0.4587, 0.0991, 0.2314], ["Hf", 0.1429, 0.9324, 0.2859], ["O", 0.4469, 0.8555, 0.4957], ["Ga", 0.7678, 0.3796, 0.5833], ["Ga", 0.9518, 0.8103, 0.8152], ["Hf", 0.3868, 0.7201, 0.3692], ["O", 0.3658, 0.8722, 0.273], ["O", 0.0983, 0.3779, 0.7309], ["O", 0.556, 0.0414, 0.9484], ["O", 0.1631, 0.4802, 0.2359], ["Ga", 0.9425, 0.1212, 0.2432], ["O", 0.8141, 0.04, 0.5023], ["O", 0.8712, 0.4876, 0.6664], ["O", 0.3459, 0.9136, 0.9248], ["Ga", 0.2916, 0.518, 0.5288], ["O", 0.3578, 0.1332, 0.5225], ["O", 0.5961, 0.2337, 0.1056], ["O", 0.5572, 0.6752, 0.3213], ["Hf", 0.8326, 0.6904, 0.0602], ["O", 0.6243, 0.3572, 0.6678], ["Ga", 0.713, 0.1456, 0.4177], ["O", 0.7726, 0.1072, 0.2614], ["O", 0.5184, 0.1489, 0.7271], ["Ga", 0.7188, 0.6489, 0.8274], ["O", 0.2307, 0.7226, 0.9869], ["O", 0.4919, 0.345, 0.8737], ["O", 0.0598, 0.1194, 0.6924], ["Hf", 0.7864, 0.9047, 0.3539], ["Hf", 0.1988, 0.0586, 0.5774], ["Ga", 0.6118, 0.7405, 0.1833], ["Ga", 0.1305, 0.7531, 0.5638], ["O", 0.6231, 0.6411, 0.6905], ["O", 0.5704, 0.1183, 0.4822], ["O", 0.4003, 0.6822, 0.7696], ["Hf", 0.9519, 0.4529, 0.8265], ["O", 0.2884, 0.2113, 0.7781], ["Hf", 0.4695, 0.2556, 0.5789], ["Hf", 0.6256, 0.4258, 0.0517], ["O", 0.9023, 0.5363, 0.3606], ["O", 0.8103, 0.3578, 0.1116], ["O", 0.598, 0.5456, 0.9004], ["O", 0.6446, 0.4438, 0.2505], ["O", 0.8573, 0.7123, 0.7206], ["O", 0.1699, 0.2986, 0.9706], ["O", 0.2031, 0.6217, 0.639], ["O", 0.5336, 0.8579, 0.0988], ["Hf", 0.6995, 0.9603, 0.8617], ["Ga", 0.3251, 0.5019, 0.1965], ["O", 0.7714, 0.8012, 0.1992], ["O", 0.1154, 0.7976, 0.7771], ["O", 0.3234, 0.4887, 0.8649], ["O", 0.6178, 0.952, 0.3109], ["O", 0.1372, 0.0616, 0.9121], ["Hf", 0.6132, 0.0466, 0.1363], ["O", 0.5821, 0.8982, 0.7424], ["Ga", 0.1173, 0.2208, 0.8223], ["O", 0.9579, 0.9564, 0.2995], ["Hf", 0.5578, 0.5012, 0.399], ["O", 0.9821, 0.1564, 0.0831], ["O", 0.2111, 0.7007, 0.4165], ["Hf", 0.8344, 0.2155, 0.9964], ["O", 0.7515, 0.1338, 0.7838], ["O", 0.218, 0.9641, 0.1231], ["O", 0.755, 0.3025, 0.4288], ["O", 0.9987, 0.6848, 0.491], ["Hf", 0.8847, 0.0927, 0.6626], ["O", 0.2954, 0.979, 0.7126], ["O", 0.437, 0.4132, 0.11], ["Ga", 0.2007, 0.925, 0.8425], ["O", 0.9504, 0.2754, 0.873], ["Hf", 0.836, 0.6443, 0.5503], ["O", 0.073, 0.5667, 0.8966], ["O", 0.7605, 0.7824, 0.474], ["O", 0.0951, 0.9113, 0.5546], ["O", 0.9696, 0.7913, 0.9805], ["O", 0.3663, 0.5169, 0.3609], ["Hf", 0.4404, 0.0128, 0.3953], ["Ga", 0.625, 0.2534, 0.8038], ["Hf", 0.0638, 0.6111, 0.3204], ["Ga", 0.0839, 0.6935, 0.0535], ["O", 0.7194, 0.3338, 0.9132], ["Ga", 0.3248, 0.3242, 0.9053], ["O", 0.3802, 0.4145, 0.6286], ["O", 0.8989, 0.2682, 0.6041], ["O", 0.2502, 0.9925, 0.4107], ["O", 0.9667, 0.2892, 0.2997], ["O", 0.2719, 0.2659, 0.2076], ["Hf", 0.4064, 0.0721, 0.8452], ["Ga", 0.4299, 0.2421, 0.1466], ["O", 0.7635, 0.0469, 0.0235], ["O", 0.5039, 0.338, 0.428], ["Hf", 0.2253, 0.629, 0.8223], ["O", 0.6762, 0.6072, 0.1006], ["O", 0.1336, 0.215, 0.4886]]}, "run_times": ["r²SCAN and HSE06 on the channel in our DFT code, 2 runs (3 to 12 atoms): 22 to 28 s each on 16 vCPUs (AMD EPYC, Intel Xeon).", "melt, quench and vibrations of the glass with PET-MAD, 6 runs (112 atoms): 1,640 to 2,486 s each on 4 vCPUs (AMD EPYC).", "r²SCAN relaxation of the glass in our DFT code, 6 runs (112 atoms): 163 to 326 s each on 16 vCPUs (AMD EPYC, Intel Xeon).", "levels of the glass in our DFT code, once with HSE06 and twice with dielectric-dependent PBE0, 6 runs (112 atoms): 487 to 642 s each on 16 vCPUs (AMD EPYC).", "melt and quench of the film with PET-MAD, 16 runs (124 atoms): 1,944 to 6,190 s each on 4 vCPUs (AMD EPYC).", "relaxation of the sheet on the film with PET-MAD and D3, 16 runs (160 atoms): 396 to 737 s each on 4 vCPUs (AMD EPYC, Intel Xeon).", "r²SCAN+rVV10 relaxation of the stack in our DFT code, 16 runs (160 atoms): 82 to 145 s each on 16 vCPUs (AMD EPYC, Intel Xeon)."]}